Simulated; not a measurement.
{"formula": "Li2CaNpCl8", "space_group": "P-1", "property": "refractive index and optical absorption", "method": {"name": "r²SCAN+rVV10 by independent particles, moved to HSE06's gap, without excitons, local fields, phonons or spin–orbit coupling", "program": "dft", "known_error": "We have no test on magnets, and in our tests on 54 other crystals with direct gaps over 1.2 eV, it missed the refractive index measured below the gap by 3% on average."}, "notes": ["Spin–orbit coupling, which is left out, splits a partly filled f shell, and may change the gap and this spectrum markedly.", "The onsets share the error of HSE06's gap. We have no test on such magnets, and in our tests on four magnetic dioxides of actinides HSE06 missed the measured gap by 0.3 eV on average.", "Coordinates of k are in the reciprocal axes of the conventional cell.", "The remaining notes are on the crystal's structure and ground state.", "A partly filled 5f shell has several states in r²SCAN, and a calculation can end in one that is up to 0.1 eV per atom above the lowest, with another gap and another ranking of the magnetic orders.", "The ground state's moments on neptunium are the spins alone, without the orbital moments that spin–orbit coupling brings. The real moments on neptunium, and their order, may be quite different, or they may vanish.", "r²SCAN puts the filled 5f levels of neptunium too high and the empty ones too low, so the real gap may be much wider than r²SCAN's, as it was by 1.5 to 2 eV in our tests of three dioxides.", "r²SCAN+rVV10 can choose the wrong magnetic order, or give one to a crystal that really has none."], "caution": "Some of these results are doubtful; see the notes after them.", "structure": {"cell": {"a": 6.359, "b": 6.454, "c": 8.161, "alpha": 73.28, "beta": 89.79, "gamma": 78.34}, "sites": [["Li", "2i", 0.4542, 0.3597, 0.1749], ["Ca", "1a", 0, 0, 0], ["Np", "1b", 0, 0, 0.5], ["Cl", "2i", 0.1169, 0.2314, 0.6838], ["Cl", "2i", 0.106, 0.2527, 0.2025], ["Cl", "2i", 0.3784, 0.7509, 0.5466], ["Cl", "2i", 0.3926, 0.7417, 0.0572]], "relaxed_in": "r²SCAN+rVV10", "starting_structure": "a calculated one from the Alexandria database"}, "values": {"refractive_index_at_long_wavelengths": 1.7, "electronic_permittivity": 2.9, "refractive_index_at_589_nm": 1.73, "refractive_index_at_589_nm_by_polarisation": {"at 42° from b": 1.69, "at 19° from c": 1.74, "at 36° from a": 1.75}, "birefringence_at_long_wavelengths": 0.054, "birefringence_at_589_nm": 0.06, "abbe_number": 37, "onset_of_direct_absorption_at_1_per_μm_eV": 3.79, "onset_above_band_gap_eV": 0.28, "onset_of_direct_absorption_at_10_per_μm_eV": 5.58, "direct_absorption_at_589_nm_per_μm": 0, "efficiency_of_an_ideal_solar_cell_0.5_μm_thick_by_direct_absorption_percent": 0.3}, "ground_state": {"method": "r²SCAN+rVV10", "program": "dft", "energy_above_hull_meV_per_atom": 38, "magnetic_order": "ferromagnetic", "kind_of_order_is_decided_in_this_method": false}, "notes_on_the_results": {"notes": ["Every transition is moved up by 1.80 eV, which makes the least direct gap 3.56 eV, as in HSE06. The band gap in HSE06 is 3.51 eV, and without phonons nothing is absorbed between the two.", "The transition across r²SCAN+rVV10's least direct gap, at the zone-boundary point k = (0, 0.5, 0.5), is forbidden or nearly so: its Kane energy 2|p|²/m is under 0.01 eV. No transition at that point up to 3.0 eV higher has a mean Kane energy of 1 eV.", "Some polarisation reaches 1 per μm at 3.77 eV, but from 3.88 to 4.37 eV none does, and only at 4.47 eV do they all. The first polarisation lies at 46° from b and the last at 42° from b, 26° apart. In between, the strongest absorption falls back to 0.00 per μm, at 4.11 eV.", "Up to 11 eV, the mean ε₂, smoothed by 0.1 eV, has peaks of 2.4 at 6.9 eV and 2.9 at 9.2 eV.", "The shift exceeds the gap that it corrects, so the strength of the absorption near the edge is uncertain. Where that absorption is strong, the index is uncertain too, even at long wavelengths. In a magnet one shift for all transitions is crude, and those within an ion's own shell, which colour many such crystals, are missing. With Np, spin–orbit coupling could lower the edge by anything from almost nothing to about 1.2 eV, and no value from this spectrum is corrected for that. If p, d or f levels of Np form a band edge, spin–orbit coupling mixes them, which can brighten a weak or forbidden transition, though not one that parity forbids, and can shrink the spread between polarisations. r²SCAN+rVV10 misplaces the f levels of Np, so the transitions from or to them are unreliable.", "A weaker band lies below the main absorption, and the onset at 1 per μm may be either's.", "The remaining notes are on the crystal's structure and ground state.", "The magnetic order is undecided, since the lowest states are too close to rank with confidence.", "The magnetic order is in doubt, since the runs that ranked the orders may have filled the orbitals differently."]}, "run_times": {"this_property": ["HSE06 single point with band energies, 2 runs (12 atoms, 24 k-points, bands at 6 k-points, spin-polarised): 3.5 to 6.0 min each on 16 vCPUs.", "PBEsol+U single point, 2 runs (12 atoms, 12 k-points, spin-polarised): 13 s to 2.0 min each on 4 vCPUs (Intel Xeon).", "PBEsol+U search for the lowest filling of the orbitals (12 atoms, 12 k-points, spin-polarised, light settings): 3.0 min on 4 vCPUs (Intel Xeon).", "r²SCAN+rVV10 single point with independent-particle optics, 2 runs (12 atoms, 140 k-points, spin-polarised): 5.4 min (1 k-point for the optics, 39 empty bands) and 18 min (74 empty bands, k·p interpolation between the k-points) on 16 vCPUs (Intel Xeon).", "Together these used 9.2 vCPU-hours."]}}